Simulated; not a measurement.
{"formula": "Nb2Co2InSb", "space_group": "I-42d", "property": "second-order optical susceptibility", "method": {"name": "r²SCAN perturbation theory to third order, for the electrons at low frequency with the ions held", "program": "The DFT code, with our own scripts for the figures over directions", "known_error": "In our tests on CdTe, ZnGeP₂, GaAs and ZnO, whose gaps in r²SCAN are under 1.5 eV, the largest entries were 1.2, 1.2, 1.35 and 3.2 times those measured with infrared light (ZnO's by Zu et al., arXiv:2304.14532), and a smaller entry was far rougher."}, "notes": ["The response has local fields but no excitons, and keeps r²SCAN's own gap, which is about 0.8 eV on its k-mesh, though a mesh can miss the band edges.", "d is half of χ⁽²⁾, in Voigt's notation with x, y and z along a, b and c. Symmetry, and Kleinman's at low frequency, gives the entries that aren't listed, and all change sign in the inverted crystal.", "A powder's d is Kurtz and Perry's root mean square over orientations, which ignores phase matching. The largest d is a size, without its sign.", "A direction in square brackets is a lattice vector's.", "The values leave out spin–orbit coupling.", "The remaining notes are on the crystal's structure and ground state.", "In an intermetallic compound, boride, carbide or silicide of a transition metal, the gap in r²SCAN can be too wide as well as too narrow."], "structure": {"cell": {"a": 5.924, "c": 11.856}, "sites": [["Nb", "8c", 0, 0, 0.2473], ["Co", "8d", 0.2622, 0.25, 0.125], ["In", "4a", 0, 0, 0], ["Sb", "4b", 0, 0, 0.5]], "relaxed_in": "r²SCAN", "starting_structure": "a calculated one from the Open Quantum Materials Database"}, "values": {"powder_d_pm_per_V": 74.4, "largest_d_with_pump_and_harmonic_polarised_alike_pm_per_V": 102, "light_polarised_for_that_d": "along [221]", "d_pm_per_V": {"d14": -88.0}, "refractive_indices_for_light_polarised": {"across c": 4.772, "along c": 4.761}, "miller_ratio_pm_per_V": 0.007}, "ground_state": {"method": "r²SCAN", "program": "dft", "energy_above_hull_meV_per_atom": 0, "magnetic_order": "none"}, "notes_on_the_results": {"notes": ["Miller's ratio is the powder's d over the cube of the mean linear susceptibility. The run bounds its own numerical error at 0.35 pm/V in an entry of d."]}, "run_times": {"this_property": ["r²SCAN DFPT Raman tensors and χ⁽²⁾ with their ground state (12 atoms, 4×4×4 k-mesh, 7×7×7 k-mesh for the density and further k-points of its own for the field's response): 5.1 min on 16 vCPUs (Intel Xeon)."]}}